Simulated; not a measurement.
{"formula": "TiNbZn6", "space_group": "P4/mmm", "property": "magnetic moments under pressure", "method": {"name": "r²SCAN, from cells of slightly less and more volume with the shape and atoms relaxed, at 0 K", "program": "dft", "known_error": "In our tests of r²SCAN on three strongly magnetic metals, the net moment's fall with pressure was within 12% of the measured one in two of them, but three times too small in YFe₂, and in 29 crystals whose d ln m/d ln V was 1 or more, another meta-GGA found no magnetic order in half, and typically differed by a factor of two in the rest."}, "notes": ["The remaining notes are on the crystal's structure and ground state.", "r²SCAN can give a metal moments that are too large, or that the real one lacks, and can choose the wrong order."], "values": {"log_moment_slope_with_log_volume": 5.37, "hydrostatic_bulk_modulus_GPa": 120}, "structure": {"cell": {"a": 3.899, "c": 7.763}, "sites": [["Ti", "1a", 0, 0, 0], ["Nb", "1b", 0, 0, 0.5], ["Zn", "1c", 0.5, 0.5, 0], ["Zn", "1d", 0.5, 0.5, 0.5], ["Zn", "4i", 0, 0.5, 0.249]], "relaxed_in": "r²SCAN", "starting_structure": "a calculated one from the Alexandria database"}, "ground_state": {"method": "r²SCAN", "program": "dft", "energy_above_hull_meV_per_atom": 3, "magnetic_order": "antiferromagnetic"}, "notes_on_the_results": {"notes": ["With 2% less and more volume (steps of 0.02 in ln V), and the shape and atoms relaxed, in the same magnetic order, the pressure changes by +2.52 and −2.28 GPa, which is a bulk modulus of 120 GPa. Each 1% of volume changes a by 0.34% and c by 0.32%.", "The integral of the spin density's size, which is 0.13 μB per atom, changes by −10.53% when squeezed and by +10.97% when stretched, so d ln m/d ln V is 5.37."]}, "run_times": {"this_property": ["r²SCAN relaxation in a fixed cell, 7 runs (16 atoms, 392 k-points, spin-polarised): from 17 s (1 step) to 36 s (3 steps) on 16 vCPUs, summing to 3.2 min."]}}